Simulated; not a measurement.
{"formula": "Ag2PSe3", "space_group": "P2_12_12_1", "property": "point defect", "of": {"defect": "Se vacancy", "site": ["Se", "4a", 0.2364, 0.1962, 0.7867]}, "method": {"name": "r²SCAN supercell at one k-point, searched from several starting structures in PBEsol, corrected for its size, and set against HSE06's band edges", "program": "VASP 6.6.1, with our DFT code for the band edges and the permittivity, and pydefect 0.10.1 for the correction", "known_error": "Seven anion vacancies' levels were 0.6 eV from measured ones on average; formation energies were 0.5 eV off for Schottky and Frenkel pairs, nearly all in halides, and a like calculation of neutral oxygen vacancies was 0.8 eV off."}, "notes": ["Charges from +2 to −2 were calculated, in a supercell of 96 atoms whose images lie 13.2 Å apart. There, at one mean-value k-point, away from Γ, VASP relaxed 16 defect structures with PBEsol, and then, with r²SCAN, the best at each charge that the defect held. A relaxation stops, often at its first step in the second functional, once it is predicted to gain under 4 meV more in the first or 8 meV in the second, and that gain is counted. One that runs out of steps may have up to 50 meV left. The size correction (after Kumagai and Oba) uses a static permittivity taken as 11.4 to 14.2 by axis. In our DFT code's perturbation theory with r²SCAN a polar vibration is too near zero in frequency to fix the permittivity, and that vibration is taken as real and very soft. Of three sites it is on the one that is lowest at a charge of 0, by 0.12 and 0.14 eV in PBEsol. Its other charges were started only there, and on another site its levels may differ. Of the six sites that Se has, only three were calculated.", "Only the nearest neighbours are listed, so longer bonds may be left out.", "The remaining notes are on the crystal's structure and ground state.", "r²SCAN puts Cu's and Ag's filled d levels too high, so such a compound's gap is typically 0.6 to 1.1 eV too narrow, and can close."], "structure": {"cell": {"a": 6.583, "b": 11.653, "c": 14.475}, "sites": [["Ag", "4a", 0.0325, 0.1966, 0.1094], ["Ag", "4a", 0.081, 0.3834, 0.6256], ["Ag", "4a", 0.0884, 0.6391, 0.6122], ["Ag", "4a", 0.2279, 0.2883, 0.3715], ["P", "4a", 0.07, 0.0049, 0.4558], ["P", "4a", 0.1112, 0.9707, 0.2991], ["Se", "4a", 0.0831, 0.6753, 0.0367], ["Se", "4a", 0.1103, 0.363, 0.9859], ["Se", "4a", 0.1288, 0.9868, 0.0187], ["Se", "4a", 0.1937, 0.4725, 0.2616], ["Se", "4a", 0.2051, 0.8831, 0.745], ["Se", "4a", 0.2364, 0.1962, 0.7867]], "relaxed_in": "r²SCAN", "starting_structure": "a measured one from the Crystallography Open Database"}, "values": {"host_band_gap_eV": 1.87, "stable_charges": [0, -2], "transition_levels": [{"charges": "0/-2", "above_valence_band_eV": 1.29, "below_conduction_band_eV": 0.58}], "formation_energy_with_fermi_level_at_valence_band_top_eV": {"0": 0.7, "-1": 2.2, "-2": 3.28}, "formation_energy_with_fermi_level_in_mid_gap_eV": 0.7, "growth_for_these_energies": {"favours_the_defect": "most", "chemical_potentials_from_elements_at_0_K_eV": {"Se": -0.24}, "in_equilibrium_with": ["solid Ag₄P₃Se₄ (structure by analogy)", "solid Ag₇PSe₆ from the Materials Project"]}, "opposite_growth": {"chemical_potentials_from_elements_at_0_K_eV": {"Se": 0.0}, "in_equilibrium_with": ["elemental Se"], "adds_to_formation_energy_eV": 0.24}, "capture_of_a_carrier": {"charge_before": -2, "captures": "hole", "zero_phonon_line_eV": 1.07, "relaxation_energy_eV": 0.35, "mean_phonon_energy_meV": 12, "huang_rhys_factor": 28.7, "classical_barrier_to_nonradiative_capture_eV": 0.37, "emission_peak_if_radiative_eV": 0.72, "emission_width_at_300_K_eV": 0.32}}, "ground_state": {"method": "r²SCAN", "program": "our DFT code", "energy_above_hull_meV_per_atom": 0, "magnetic_order": "none"}, "notes_on_the_results": {"notes": ["Aligned by the mean electrostatic potential, HSE06's valence-band top lies 0.37 eV below r²SCAN's, and its conduction-band bottom 0.18 eV above r²SCAN's, whose gap is 1.32 eV with the supercell's settings. Unless it is said below, a deep level stays put while those edges move, so its depth changes by that edge's shift.", "The level (0/−2) takes more than one electron at once (negative U), and there the charge −1 lies 0.22 eV higher.", "At a charge of 0, its nearest P (at first 2.20 Å away) moves about 0.25 Å inwards, and its nearest Ag (at first 2.68 Å away) moves about 0.3 Å outwards. At a charge of −2, one Se atom nearby moves 1.2 Å, to lie between two empty sites, and then has 4 Ag at 2.56 to 2.72 Å.", "At a charge of −2 the defect can capture a hole from the valence-band top, which frees 1.07 eV. The atoms then move, by 11.7 amu^½ Å in mass-weighted distance, and give 0.35 eV to phonons, so the emission peaks at 0.72 eV. Of that relaxation, 0.05 eV is the correction for the cell's size, mostly for the ions' polarisation beyond it. The motion and its forces are only those within the cell. By the forces that set off that motion, the phonons' mean energy is 12 meV, and so the Huang–Rhys factor is 29. That makes the band 0.15 eV wide at half its height in the cold, and 0.32 eV at 300 K. The two states' parabolas cross 0.37 eV up, which is the classical barrier to capture without light. Any error in HSE06's gap passes into these energies. This capture is at the level (−1/−2), 1.07 eV above the valence-band top and 0.80 eV below the conduction-band bottom. That isn't among the levels above, since the state at a charge of −1 misses being stable by 0.22 eV where it comes nearest. In that state, with one unpaired electron and 58% of the atoms' spin on one Se and one P, its nearest P (at first 2.20 Å away) moves about 0.2 Å inwards, and its nearest Ag (at first 2.68 Å away) moves about 0.15 Å outwards. Stiff modes rule the phonons' mean energy, so the Huang–Rhys factor is a lower bound. In our tests in GaN, this method's emission peaks were 0.15 to 0.9 eV too low.", "With the Fermi level less than 0.24 eV below the conduction-band bottom its energy is below zero, so it would form until it had pushed the Fermi level back."]}, "run_times": {"this_property": ["Our DFT code, r²SCAN single point (48 atoms, 8 k-points): 75 s on 4 vCPUs (AMD EPYC).", "Our DFT code, HSE06 single point with band energies (48 atoms, 4 k-points, bands at 3 k-points): 8.9 min on 32 vCPUs (Intel Xeon).", "Our DFT code, r²SCAN single point with band energies (48 atoms, 30 k-points, bands at 4 k-points): 68 s on 16 vCPUs (AMD EPYC).", "Our DFT code, r²SCAN DFPT Γ-point phonons, permittivity and Born charges with their ground state (48 atoms, 24 k-points, further k-points of its own for the field's response): 25 min on 16 vCPUs (AMD EPYC).", "pydefect, finite-size charge corrections, 15 runs: 2 to 3 s each on 4 vCPUs, summing to 33 s.", "Its runs, timed or not, include those on the perfect crystal, and any on an element, but not those behind its hull of competing phases."]}}